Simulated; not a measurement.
{"formula": "ZrMnAl5", "space_group": "P4/mmm", "property": "optical response and colour of a metal", "method": {"name": "r²SCAN", "program": "dft", "known_error": "In our tests on 21 metals, its reflectance near 633 nm missed the measured one by 4 percentage points in the median, but by 19 to 28 in copper, TiN and AuAl₂, and in an earlier test by 38 in VN."}, "notes": ["The spectrum is that of independent particles, without local fields or spin–orbit coupling. The free electrons' damping isn't calculated, but taken as 0.1 eV. The transitions between bands are smeared by 0.1 eV, and their lifetimes, which would smooth peaks and dips, are left out.", "A reflectance is a flat surface's at normal incidence, and the colour is that of its mirror reflection in daylight. They and ε are means over polarisations. The film is free-standing and has that mean ε, and the sunlight is AM1.5G. The sphere is far smaller than the wavelength, and a value for a range is a mean over photon energy.", "These are the figures of the magnetic order that is given, and can change much with that order. The plasma energy and colour can be far off if the moments are false.", "The lowest plasmon is taken as the first energy at which ε₁ rises through zero with an ε₂ under 2, or under 5 if that zero is sharp. The strongest peak of energy loss can lie far higher. Over 8 eV ε₁ often grazes zero, so the plasmon can be many eV wide, and another zero could have counted. Its energy hasn't been tested against measurement.", "The remaining notes are on the crystal's structure and ground state.", "r²SCAN can give a metal moments that are too large, or that the real one lacks, and can choose the wrong order."], "caution": "The crystal's structure or ground state is in some doubt; see the notes after the results.", "structure": {"cell": {"a": 4.174, "c": 6.737}, "sites": [["Zr", "1a", 0, 0, 0], ["Mn", "1b", 0, 0, 0.5], ["Al", "1c", 0.5, 0.5, 0], ["Al", "4i", 0, 0.5, 0.3038]], "relaxed_in": "r²SCAN", "starting_structure": "a calculated one from the Open Quantum Materials Database"}, "values": {"unscreened_plasma_energy_of_free_electrons_eV": 2.87, "least_unscreened_plasma_energy_over_polarisations_eV": 2.34, "polarisation_of_plasmon_and_onset": "along c", "lowest_plasmon_eV": 16.64, "interband_onset_eV": null, "reflectance_percent": {"450 nm": 48, "550 nm": 52, "633 nm": 57, "650 nm": 58}, "permittivity_at_633_nm": {"ε1": -2.1, "ε2": 23}, "interband_ε2": {"0.5 eV": 49, "0.75 eV": 45, "1 eV": 41, "1.25 eV": 33, "1.5 eV": 32, "2 eV": 22, "3 eV": 14, "5 eV": 14}, "plasmonic_quality_−ε1/ε2_at_633_nm": 0.09, "colour_CIELAB": {"L*": 78, "a*": 3, "b*": 5, "C*": 5}, "sunlight_absorbed_by_an_opaque_piece_percent": 43, "daylight_through_a_10_nm_film_percent": 24, "width_of_hyperbolic_range_eV": 0.0, "absorption_of_a_small_sphere_in_water_um2_per_um3": {"400 to 700 nm": 15, "700 to 1350 nm": 4.2}, "mean_interband_ε2_from_800_to_2500_nm": 40}, "ground_state": {"method": "r²SCAN", "program": "dft", "energy_above_hull_meV_per_atom": 66, "magnetic_order": "antiferromagnetic"}, "notes_on_the_results": {"notes": ["The free electrons' plasma energy is 2.87 eV (2.3 across c and 3.7 along c). The plasmon is given for light polarised along c, where the crystal conducts best. That polarisation's ε₁ first rises through zero at 2.29 eV, but with an ε₂ of 14 that is too damped to count as a plasmon. The lowest zero that is sharp, or has little loss, is the plasmon at 16.64 eV.", "For light polarised along c, the ε₂ of the transitions between bands is already over 1 at 0.3 eV, the lowest energy that is looked at, so no onset is given. A clear window, in which it stays under 1 just above the plasmon, is looked for only where the plasmon lies under 5 eV.", "At 633 nm, depending on the polarisation, it reflects 58% across c and 55% along c, a contrast of 3 points.", "The absorption of a small sphere of it in water has no strong, clear peak between 0.5 and 5 eV, but rises to 39 μm² per μm³ by 5 eV. The sphere's plasmon needs ε₁ near −3.5 and a small ε₂.", "From 0.32 eV to 1.81 eV, ε₁ is negative for one polarisation and positive for another, and that is the widest of several such stretches. But to count as hyperbolic it has to be larger in size than ε₂ in both, and no such range is 0.05 eV wide. Within that stretch it comes nearest at 1.06 eV, where ε is 20 + 45i across c and −15 + 35i along c.", "The remaining notes are on the crystal's structure and ground state.", "Against the structure on which the magnetic orders were first compared, the lowest one's relaxation strains the crystal by up to 1.9%."]}, "run_times": {"this_property": ["r²SCAN single point with independent-particle optics (14 atoms, 400 k-points, 200-point k-mesh for the optics, 133 bands, k·p interpolation between the k-points, spin-polarised): 40 s on 16 vCPUs (AMD EPYC)."]}}